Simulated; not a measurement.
{"step": "CH2NH2* → CH2NH* + H*", "face": "ε-TaN(10-11)", "about": "Part of a network of reactions for the thermal atomic layer deposition of TaN on itself. The slab was cut from the crystal at rev-vdW-DF2's lattice (a = 5.210, c = 2.913 Å), and is 9.2 Å thick, with its lowest 58% of atoms held and N outermost. In rev-vdW-DF2 it had the lowest surface energy of 12 endings with the film's own formula, of 4 low-index faces that aren't polar, each in its smallest cell. In rev-vdW-DF2's tests of this slab with Cl, CO and an adatom, a finer k-mesh than the energies' moved an energy of adsorption by up to 0.02 eV (0.7%), a wider cell (where the site was the same) by 0.006 eV (0.3%), and more held layers by 0.03 eV (1.1%), where the percentages are of those energies' mean size. Vibrations are taken on a rigid slab, so by the reduced mass the stretch of a bond to one of its N, other than H's, can be a quarter or more too low. The film is taken to be this form of the crystal, though it may grow in another, or be amorphous.", "method": "Plane-wave PAW DFT in our DFT code. rev-vdW-DF2 made the structures and vibrations, from starts that learned potentials proposed, and r²SCAN+rVV10, optB88-vdW and RPBE are single points on those structures. optB88-vdW is close kin to rev-vdW-DF2, so their agreement shows little, and RPBE has no dispersion, so it binds large fragments too weakly. A star marks what is adsorbed. Each fragment is alone in its cell on a clean face, where a film that grows is crowded and rough. Energies are electronic, with no zero-point energy unless they say so. The slab is Ta48N48, with its lowest 56 atoms held, in a cell of 1.12 nm² by 25 Å, with a dipole correction. Its k-mesh is 2×2 shifted for structures and 3×3 shifted for energies, which are extrapolated from a Gaussian smearing of 0.2 eV. Each energy had a search for lower electronic states. rev-vdW-DF2's also tested for a magnet, and the other methods have spin only where it found one. Wavenumbers are with the slab held still, so by the reduced mass the stretch of a bond to one of its atoms is too low, by up to about half where that atom is much the lighter. Reactants and products are each at their lowest found, and apart, from runs that aren't among those timed here. Atoms count as bonded within 1.22 times the sum of their covalent radii plus 0.1 Å, and hollows of different stacking aren't told apart.", "search": "The learned potential PET-MAD began 18 scans and 40 guesses with the bonds half made, and refined the lowest, which it also tried at 24 other places. Another learned potential climbed from 32 copies of the lowest tops. DFT tried 3 of the lowest paths, and a lower one may exist. Moves between sites and conformers are taken to be faster than the step. One calculator jumped between all these structures, which is the likely cause of any warning on its trajectory's energy.", "known_errors": ["Against 15 barriers of small molecules on Ru, Rh, Ir and NiAl, derived from measurements (three are those of functionals that match molecular beams, one of them RPBE), the mean absolute error was 0.41 eV (46% of the mean size) in rev-vdW-DF2, 0.50 (55%) in r²SCAN+rVV10, 0.35 (39%) in optB88-vdW and 0.16 (18%) in RPBE. On average rev-vdW-DF2 put the 7 from the gas 0.56 eV (77%) too low, the 5 splittings on the surface 0.29 eV (31%) too low and the 3 recombinations 0.28 eV (22%) too high. In rev-vdW-DF2, 29 differences between them of over 0.2 eV (0.87 on average) were 58% off, and 86% had the right sign. So rev-vdW-DF2 missed our pass mark (0.2 eV and 25%, with differences under 50% off and 85% right in sign). RPBE met it. Trends between faces are barely tested. No measured case had a halogen, a precursor or a large ligand, or was on Mo or a silicide.", "A random 162 steps were searched again on PET-MAD alone, about three times as hard and from another seed. In rev-vdW-DF2 its top was over 0.1 eV lower (about 14% of a typical barrier) in 24, and that much higher in 11. Only 10 of the lower ones were converged saddles that lead to the products, and those were at most 0.5 eV lower.", "As a test of the program alone, VASP made r²SCAN+rVV10 single points on the same structures for 1099 steps of smaller fragments without spin. Its barriers differed from our DFT code's by a mean 0.004 eV (0.6% of their mean size), and by at most 0.03."], "outcome": "The top is a saddle that was converged on DFT's forces, with a negative curvature along its mode. DFT relaxations from its two sides gave the structures before and after it. Those could stop at 0.05 eV/Å, so either may be a shelf and no true minimum.", "top_above_the_reactants_eV": {"rev-vdW-DF2": 0.9, "r²SCAN+rVV10": 0.92, "optB88-vdW": 0.95, "RPBE": 1.0, "range": "0.10 eV, 11% of their mean size (0.05 eV without RPBE)"}, "reaction_energy_eV": {"rev-vdW-DF2": -1.28, "r²SCAN+rVV10": -1.38, "optB88-vdW": -1.29, "RPBE": -1.11, "range": "0.27 eV, 21% of their mean size (0.10 eV without RPBE)", "signs": "agree"}, "rates": {"about": "By transition-state theory, at kT/h over the highest in free energy of the top and the two sides, with no tunnelling, diffusion or count of equivalent paths. Where two fragments meet, a constant is per site, and is to be multiplied by both coverages. The adsorbate's atoms vibrate harmonically on a rigid slab, with imaginary modes and those under 50 cm⁻¹ raised to that, which understates the entropy of what is loosely bound.", "°C": [200, 300, 400], "forward": {"rev-vdW-DF2_zero_point_change_to_the_top_eV": -0.18, "rev-vdW-DF2_prefactor_over_the_top_at_300_°C_per_s": "3.6e+12", "log10_rate_constant_per_s": {"rev-vdW-DF2": [4.8, 6.2, 7.2], "r²SCAN+rVV10": [4.6, 6.0, 7.0], "optB88-vdW": [4.4, 5.9, 6.9], "RPBE": [3.8, 5.3, 6.4], "range": [1.0, 0.9, 0.8], "range_without_RPBE": [0.4, 0.3, 0.3]}}, "backward": {"rev-vdW-DF2_zero_point_change_to_the_top_eV": -0.04, "rev-vdW-DF2_prefactor_over_the_top_at_300_°C_per_s": "1.5e+13", "log10_rate_constant_per_s": {"rev-vdW-DF2": [-9.7, -5.7, -2.8], "r²SCAN+rVV10": [-11.0, -6.7, -3.7], "optB88-vdW": [-10.2, -6.1, -3.2], "RPBE": [-9.0, -5.1, -2.3], "range": [2.0, 1.6, 1.4], "range_without_RPBE": [1.3, 1.0, 0.9]}}}, "in_rev-vdW-DF2": {"apart": {"CH2NH2*": "C to 2 Ta; N to 1 Ta", "CH2NH*": "C to 2 Ta; N to 2 Ta", "H*": "H to 2 Ta"}, "along_the_path": {"before": {"eV_against_the_top_on_the_structures_mesh": -0.53, "parting_N4–H5_Å": 1.03, "bonded": "C to 1 Ta; N to 1 Ta"}, "top": {"eV_against_the_top_on_the_structures_mesh": 0.0, "parting_N4–H5_Å": 1.32, "bonded": "C to 1 Ta; N to 2 Ta; H to 1 Ta"}, "after": {"eV_against_the_top_on_the_structures_mesh": -1.06, "parting_N4–H5_Å": 2.63, "bonded": "C to 2 Ta; N to 2 Ta; H to 1 N"}}, "at_the_top": {"bonds_to_the_slab_Å": {"C1–Ta(s)": [2.23], "N4–Ta(s)": [2.28, 2.34], "H5–Ta(s)": [2.11]}, "own_bonds_Å": {"C1–H2": 1.1, "C1–H3": 1.11, "C1–N4": 1.48, "N4–H5": 1.32, "N4–H6": 1.03}, "bader_charge_e": -0.46, "bader_charges_e": {"C1": -0.1, "H2": 0.04, "H3": -0.02, "N4": -1.19, "H5": 0.44, "H6": 0.37}, "work_function_eV": {"clean": 4.28, "with_it": 3.94}, "d_band_centre_of_the_bonded_atoms_when_clean_eV": 0.93, "largest_move_of_a_slab_atom_Å": 0.12, "wavenumbers_cm-1": "1470i 144 240 361 421 450 475 767 922 993 1052 1233 1332 1378 1486 2879 2990 3340", "structure_Å": "C1 0.00 0.00 1.30; H2 0.09 0.50 2.28; H3 -0.74 -0.82 1.40; N4 1.30 -0.50 0.80; H5 1.65 -1.77 0.77; H6 2.09 -0.06 1.29; Ta(s) 0.45 1.26 -0.48; Ta(s) 1.70 -1.31 -1.29"}}, "run_times": ["a search for a fragment's poses with the learned potential PET-MAD (102 atoms): 158 s on 16 vCPUs (AMD EPYC).", "a search for a step's saddles with the learned potential PET-MAD (102 atoms): 1,161 s on 16 vCPUs (Intel Xeon).", "rev-vdW-DF2 search for a saddle and its ends in our DFT code, with the learned potential PET-MAD choosing the steps (102 atoms): 3,541 s on 16 vCPUs (AMD EPYC).", "rev-vdW-DF2 relaxation of a slab in our DFT code (96 atoms): 72 s on 16 vCPUs (AMD EPYC).", "rev-vdW-DF2 single point on a slab in our DFT code, with a search for lower electronic states, 3 runs (96 to 102 atoms): 51 to 1,931 s each on 16 vCPUs (Intel Xeon).", "r²SCAN+rVV10 single point on a slab in our DFT code, with a search for lower electronic states, 2 runs (96 to 102 atoms): 514 to 878 s each on 16 vCPUs (Intel Xeon).", "optB88-vdW single point on a slab in our DFT code, with a search for lower electronic states, 2 runs (96 to 102 atoms): 78 to 197 s each on 16 vCPUs (AMD EPYC, Intel Xeon).", "RPBE single point on a slab in our DFT code, with a search for lower electronic states, 2 runs (96 to 102 atoms): 70 to 153 s each on 16 vCPUs (AMD EPYC, Intel Xeon).", "searches for saddles and their ends with a learned potential, and not DFT (102 atoms): 22 s on one shared H100.", "rev-vdW-DF2 force constants of an adsorbate by finite differences in our DFT code (102 atoms): 628 s on 16 vCPUs (AMD EPYC)."]}